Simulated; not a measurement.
{"formula": "KFe(HPO3)2", "space_group": "P6_3mc", "property": "infrared spectrum", "method": {"name": "r²SCAN+U (U = 2.5 eV on Fe), from the harmonic vibrations at Γ and the Born charges, with those charges from Berry phases, and with the electronic permittivity in HSE06", "program": "dft", "known_error": "In our tests of r²SCAN on 200 measured infrared and Raman lines of 41 crystals, half of the frequencies were within 1.6% and nine in ten within 7%, soft ones worst, but no intensity was compared with a measurement; none of those tests was on a magnet."}, "notes": ["In our tests HSE06's electronic permittivity was 5% below the measured one in MnO, and 7 to 25% below PBEsol+U's in four oxides.", "By symmetry, the optical modes are 12E2, seen in Raman spectra alone; 9A1 + 11E1, seen in both Raman and infrared spectra; and 2A2 + 10B1 + 2B2, seen in neither.", "Only a few kinds of bond are examined in naming a mode's motion, so it may also stretch others.", "The magnetic order has less symmetry than the atoms, and the modes are averaged over its domains, so any splitting that it causes is left out.", "The lines are at their harmonic, transverse frequencies. Stability away from Γ wasn't calculated. Intensities are areas, averaged over directions and for a mole of the formula as it's written. A relative one has the largest as 100, and is null where symmetry forbids the line. Brackets give the direction of the field that is absorbed. Only the main shares of the kinetic energy are given.", "Harmonic stretches of bonds to H lie several per cent above the real ones.", "The remaining notes are on the crystal's structure and ground state.", "In our tests on oxides, the gap in r²SCAN with a U missed measured ones by 0.5 eV on average, and was about as often too wide as too narrow.", "r²SCAN+U can choose the wrong magnetic order, or give one to a crystal that really has none."], "structure": {"cell": {"a": 5.342, "c": 12.21}, "sites": [["K", "2b", "1/3", "2/3", 0], ["Fe", "2b", "1/3", "2/3", 0.296], ["H", "2a", 0, 0, 0.2399], ["H", "2b", "1/3", "2/3", 0.5515], ["P", "2a", 0, 0, 0.3537], ["P", "2b", "1/3", "2/3", 0.6657], ["O", "6c", 0.1572, 0.8428, 0.3937], ["O", "6c", 0.4921, 0.5079, 0.6987]], "relaxed_in": "r²SCAN+U (U = 2.5 eV on Fe)", "starting_structure": "a calculated one from the Materials Cloud three-dimensional crystals database, as copied in the data set Massive Atomic Diversity"}, "values": {"infrared_active_lines": 20, "strongest_line_cm-1": 1033, "its_intensity_km_per_mol": 2881, "total_intensity_km_per_mol": 8523, "highest_polar_longitudinal_frequency_cm-1": 2561, "lines": [{"frequency_cm-1": 42, "symmetry": "B2", "relative_intensity": null, "raman_active": false, "kinetic_energy": "O 100%", "motion": "turns HPO₃ groups"}, {"frequency_cm-1": 44, "symmetry": "A2", "relative_intensity": null, "raman_active": false, "kinetic_energy": "O 100%", "motion": "turns HPO₃ groups"}, {"frequency_cm-1": 46, "symmetry": "E2", "relative_intensity": null, "raman_active": true, "kinetic_energy": "O 44%, Fe 27%, P 26%", "motion": "shifts HPO₃ groups"}, {"frequency_cm-1": 80, "symmetry": "E2", "relative_intensity": null, "raman_active": true, "kinetic_energy": "K 54%, O 37%"}, {"frequency_cm-1": 83, "symmetry": "B1", "relative_intensity": null, "raman_active": false, "kinetic_energy": "O 43%, P 29%, Fe 27%", "motion": "shifts HPO₃ groups"}, {"frequency_cm-1": 97, "symmetry": "E1 (⊥ c)", "relative_intensity": 2, "raman_active": true, "kinetic_energy": "O 78%"}, {"frequency_cm-1": 108, "symmetry": "E1 (⊥ c)", "relative_intensity": 1, "raman_active": true, "kinetic_energy": "K 74%"}, {"frequency_cm-1": 116, "symmetry": "E2", "relative_intensity": null, "raman_active": true, "kinetic_energy": "O 47%, K 43%"}, {"frequency_cm-1": 123, "symmetry": "A1 (∥ c)", "relative_intensity": 3, "raman_active": true, "kinetic_energy": "K 83%"}, {"frequency_cm-1": 134, "symmetry": "B1", "relative_intensity": null, "raman_active": false, "kinetic_energy": "K 96%"}, {"frequency_cm-1": 161, "symmetry": "A2", "relative_intensity": null, "raman_active": false, "kinetic_energy": "O 100%", "motion": "turns HPO₃ groups"}, {"frequency_cm-1": 162, "symmetry": "B2", "relative_intensity": null, "raman_active": false, "kinetic_energy": "O 100%", "motion": "turns HPO₃ groups"}, {"frequency_cm-1": 230, "symmetry": "E2", "relative_intensity": null, "raman_active": true, "kinetic_energy": "O 65%, P 23%"}, {"frequency_cm-1": 238, "symmetry": "E1 (⊥ c)", "relative_intensity": 2, "raman_active": true, "kinetic_energy": "O 67%, P 24%"}, {"frequency_cm-1": 239, "symmetry": "A1 (∥ c)", "relative_intensity": 1, "raman_active": true, "kinetic_energy": "P 48%, O 35%, Fe 15%", "motion": "shifts HPO₃ groups"}, {"frequency_cm-1": 246, "symmetry": "B1", "relative_intensity": null, "raman_active": false, "kinetic_energy": "P 50%, O 40%", "motion": "shifts HPO₃ groups"}, {"frequency_cm-1": 257, "symmetry": "E1 (⊥ c)", "relative_intensity": 20, "raman_active": true, "kinetic_energy": "O 49%, Fe 40%"}, {"frequency_cm-1": 265, "symmetry": "E2", "relative_intensity": null, "raman_active": true, "kinetic_energy": "O 49%, Fe 39%"}, {"frequency_cm-1": 295, "symmetry": "E2", "relative_intensity": null, "raman_active": true, "kinetic_energy": "O 79%, Fe 18%", "motion": "turns HPO₃ groups"}, {"frequency_cm-1": 297, "symmetry": "E1 (⊥ c)", "relative_intensity": 38, "raman_active": true, "kinetic_energy": "O 77%, Fe 19%", "motion": "turns HPO₃ groups"}, {"frequency_cm-1": 310, "symmetry": "A1 (∥ c)", "relative_intensity": 3, "raman_active": true, "kinetic_energy": "Fe 58%, O 26%"}, {"frequency_cm-1": 323, "symmetry": "B1", "relative_intensity": null, "raman_active": false, "kinetic_energy": "Fe 61%, P 22%, O 16%"}, {"frequency_cm-1": 446, "symmetry": "E2", "relative_intensity": null, "raman_active": true, "kinetic_energy": "O 76%, P 18%", "motion": "bends HPO₃ groups"}, {"frequency_cm-1": 446, "symmetry": "E1 (⊥ c)", "relative_intensity": 0, "raman_active": true, "kinetic_energy": "O 76%, P 19%", "motion": "bends HPO₃ groups"}, {"frequency_cm-1": 486, "symmetry": "E1 (⊥ c)", "relative_intensity": 0, "raman_active": true, "kinetic_energy": "O 79%, P 16%", "motion": "bends HPO₃ groups"}, {"frequency_cm-1": 487, "symmetry": "E2", "relative_intensity": null, "raman_active": true, "kinetic_energy": "O 79%, P 16%", "motion": "bends HPO₃ groups"}, {"frequency_cm-1": 536, "symmetry": "A1 (∥ c)", "relative_intensity": 8, "raman_active": true, "kinetic_energy": "O 50%, P 48%", "motion": "bends HPO₃ groups"}, {"frequency_cm-1": 559, "symmetry": "B1", "relative_intensity": null, "raman_active": false, "kinetic_energy": "O 57%, P 42%", "motion": "bends HPO₃ groups"}, {"frequency_cm-1": 641, "symmetry": "A1 (∥ c)", "relative_intensity": 8, "raman_active": true, "kinetic_energy": "O 62%, P 33%", "motion": "bends HPO₃ groups"}, {"frequency_cm-1": 668, "symmetry": "B1", "relative_intensity": null, "raman_active": false, "kinetic_energy": "O 64%, P 30%", "motion": "bends HPO₃ groups"}, {"frequency_cm-1": 1002, "symmetry": "B1", "relative_intensity": null, "raman_active": false, "kinetic_energy": "O 89%", "motion": "stretches P–O symmetrically"}, {"frequency_cm-1": 1003, "symmetry": "A1 (∥ c)", "relative_intensity": 0, "raman_active": true, "kinetic_energy": "O 89%", "motion": "stretches P–O symmetrically"}, {"frequency_cm-1": 1022, "symmetry": "E1 (⊥ c)", "relative_intensity": 2, "raman_active": true, "kinetic_energy": "H 59%, P 28%", "motion": "bends HPO₃ groups"}, {"frequency_cm-1": 1026, "symmetry": "E2", "relative_intensity": null, "raman_active": true, "kinetic_energy": "H 56%, P 29%", "motion": "bends HPO₃ groups"}, {"frequency_cm-1": 1030, "symmetry": "E2", "relative_intensity": null, "raman_active": true, "kinetic_energy": "H 53%, P 32%, O 15%", "motion": "bends HPO₃ groups"}, {"frequency_cm-1": 1033, "symmetry": "E2", "relative_intensity": null, "raman_active": true, "kinetic_energy": "O 47%, H 35%, P 18%", "motion": "stretches P–O antisymmetrically"}, {"frequency_cm-1": 1033, "symmetry": "E1 (⊥ c)", "relative_intensity": 100, "raman_active": true, "kinetic_energy": "O 52%, P 30%, H 18%", "motion": "stretches P–O antisymmetrically"}, {"frequency_cm-1": 1034, "symmetry": "E1 (⊥ c)", "relative_intensity": 59, "raman_active": true, "kinetic_energy": "H 66%, P 21%", "motion": "bends HPO₃ groups"}, {"frequency_cm-1": 1059, "symmetry": "A1 (∥ c)", "relative_intensity": 10, "raman_active": true, "kinetic_energy": "O 91%", "motion": "stretches P–O symmetrically"}, {"frequency_cm-1": 1079, "symmetry": "B1", "relative_intensity": null, "raman_active": false, "kinetic_energy": "O 89%", "motion": "stretches P–O symmetrically"}, {"frequency_cm-1": 1083, "symmetry": "E1 (⊥ c)", "relative_intensity": 35, "raman_active": true, "kinetic_energy": "O 46%, H 41%"}, {"frequency_cm-1": 1084, "symmetry": "E2", "relative_intensity": null, "raman_active": true, "kinetic_energy": "O 46%, H 41%"}, {"frequency_cm-1": 2543, "symmetry": "A1 (∥ c)", "relative_intensity": 2, "raman_active": true, "kinetic_energy": "H 97%", "motion": "stretches P–H"}, {"frequency_cm-1": 2544, "symmetry": "B1", "relative_intensity": null, "raman_active": false, "kinetic_energy": "H 97%", "motion": "stretches P–H"}, {"frequency_cm-1": 2560, "symmetry": "A1 (∥ c)", "relative_intensity": 1, "raman_active": true, "kinetic_energy": "H 97%", "motion": "stretches P–H"}, {"frequency_cm-1": 2561, "symmetry": "B1", "relative_intensity": null, "raman_active": false, "kinetic_energy": "H 97%", "motion": "stretches P–H"}]}, "ground_state": {"method": "r²SCAN+U", "program": "dft", "energy_above_hull_meV_per_atom": 34, "magnetic_order": "antiferromagnetic"}, "notes_on_the_results": {"notes": ["The Born charges, as means over directions and each element's atoms, are 1.23 for K, 3.89 for Fe, −0.22 for H, 3.27 for P and −1.87 for O. A line's dipole needn't follow from the mean Born charges, since their principal values run from 2.83 to 4.43 for Fe, from 1.30 to 4.11 for P and from −3.57 to −1.01 for O."]}, "run_times": {"this_property": ["r²SCAN+U finite-difference Γ-point phonons with their ground state (48 atoms, 45 k-points, spin-polarised): 61 min on 16 vCPUs (Intel Xeon).", "r²SCAN+U single point with Berry-phase polarisation, 45 runs (48 atoms, 72 k-points, spin-polarised): 38 s to 3.5 min each on 16 vCPUs, summing to 86 min.", "HSE06 single point (48 atoms, 8 k-points, spin-polarised): 59 s on 16 vCPUs (Intel Xeon).", "HSE06 DFPT permittivity and Born charges with their ground state (48 atoms, 8 k-points, further k-points of its own for the field's response, spin-polarised): 15 min on 32 vCPUs (Intel Xeon).", "Together these used 47 vCPU-hours."]}}